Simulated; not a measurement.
{"series": "Guests put into the same voids of amorphous W₂C, in which only the guest changes", "guest": "Ti", "host": "amorphous W₂C", "what": "One extra Ti atom, put in turn into each cell's roomiest void and the roomiest that lies 4.5 Å or more from that, and the lowest way that was found out of the place in which it comes to rest. That can be the site of a host atom, which it has pushed away. These are single hops, often uphill or with neighbours moving too, and not a path across the film.", "method": "Plane-wave PAW DFT in our DFT code, in neutral cells at the host's own lattice, with a Gaussian smearing of 0.1 eV and no vibrational terms. r²SCAN relaxed the atoms to about 0.025 eV/Å, and ran climbing-image elastic bands to 0.06, at the one k-point (¼, ¼, ¼) and without the program's default test that a top has only one unstable direction. Its energies are single points with a search for lower electronic states, on a shifted 2×2×2 mesh, with a smooth cutoff centred on 510 eV, and are extrapolated to no smearing. PBEsol and RPBE have the same structures, scaled to the host's volume in that functional, with no relaxation or search of their own, so a very low barrier can come out negative. They start from r²SCAN's state, or for a foreign guest from V to Ni afresh, with a moment on it.", "search": "The learned potential PET-MAD-S 1.6 let the guest fall, up to six times, to any lower state that it found within 2 Å or behind a barrier under 0.3 eV. It then pulled it in up to 16 directions until it rested in a well 2 Å or more away, and relaxed up to six of those paths. r²SCAN ran up to four of the lowest. From r²SCAN's start, another learned potential then made bands to up to 32 points around the guest, and r²SCAN ran up to three of the lowest. Where r²SCAN met a lower start, both searches proposed again from there, for up to six rounds in all. r²SCAN's lowest band from the last start that moves the guest 1.8 Å or more is given, with any that ends in a well preferred. In 2 of the voids a like guest's result pointed to a much lower path or site, so its path, or its whole structure with this guest in its place, was tried too, with more rounds from any lower start. ", "definitions": "The solution energy is the cell's with the guest, less the host's and that of an atom of the guest's element. Where the host relaxed to a lower state once the guest was taken out, that state is the reference (host_settled_by_eV). The barrier is the path's top over its start, and the top over the element is the sum of those two. Any settling of the glass along the path counts in its top and end. Where the guest's resting place includes the chief moves of a still lower state, which the same cell reached once a guest was taken out in another run, that one is the reference (host_settled_in_another_run_by_eV). An element's reference is its crystal, relaxed in each functional: hexagonal close-packed Ti. A rate is (kT/h) exp(−barrier/kT), with that prefactor assumed, for a guest that is already at the start. It ignores the hop back, and so is no rate of diffusion. Neighbours lie within 0.45 Å of the sum of the two covalent radii. Charges and volumes are Bader's, and are null where the program warned of unstable basins at or beside the guest, and for Be, whose charges proved erratic. Moments are Hirshfeld's, and in a host that is otherwise no magnet a small one on the cell alone may be an artefact. atoms_near lists those within 3.6 Å of the guest, by their x, y and z from it in Å. band is at the one k-point, and gives each image's distance of the guest from its start in Å, and its energy in eV. Of the other bands, an unfinished one was usually stopped as too high, so its top is no saddle, and one to no well ends under 0.05 eV below its top. band's_warnings are the program's own codes. estimated_change_at_a_relaxed_volume_eV comes from the pressures and the bulk modulus, and isn't included in any value.", "lab_check": "This missed its check. It rests on three loose measurements of Cu's activation energy, with a mark of 25% on average. The last probably includes the energy of solution, and our mean top over the element is 58% under it. We found no value that we could use for amorphous Ta–N, Ta–Si–N, Ti–Si–N, W–N or a carbide. In 32 scored cases in metallic glasses the same barrier was on average 53% off, and too low in all. So these single hops' barriers and rates shouldn't be taken for those of long-range diffusion. No solution energy was checked.", "known_errors": "Sites differ, so in nitrides and carbides a case's mean solution energy has a standard error of about 0.24 eV (34% of its typical size), and its mean barrier one of 0.23 eV (18%). In other hosts those are 0.16 eV (26%) and 0.18 eV (16%). A missed path leaves a barrier too high, and a missed site leaves a solution energy too high and usually its barrier too low. A settling of the glass that no run exposed counts as binding, and leaves a solution energy too low. The later rounds of the search lowered the first round's top by over 0.1 eV in 161 of 791 voids. In 5% of hops the motion across the top is chiefly the host's, so the barrier of the guest's own step may differ. In 15 cases, a search twice as hard from another seed moved 90 solution energies by a mean of 0.24 eV (31% of their mean size): 22 down and 14 up by over 0.1 eV, and at worst by 2.0. It moved 88 barriers by a mean of 0.29 eV (22% of their mean size): 22 down and 24 up by over 0.1 eV, and at worst by 2.5. It moved those 15 cases' mean barriers by a mean of 0.16 eV (12% of their mean size). Going from the one k-point to the mesh moved 1309 barriers of voids and vacancies by a mean of 0.05 eV (5% of their mean size), and a 3×3×3 mesh then moved 16 voids' barriers by a mean of 0.02 eV (1% of their mean size). VASP's r²SCAN, on the same structures, differed from 23 barriers by a mean of 0.005 eV (0.5% of their mean size). The test of a top's order left 13 voids' barriers unchanged, 12 of them in metallic glasses. Three more, in trial cells of nitrides, gave no comparison, as the repeat found a lower start. No larger cell was tried.", "the_host": {"cells": "3 periodic cells with no surface, chosen from four or five for a low energy and no strong Bragg peak, though so small a cell can be partly ordered or demixed. Learned potentials quenched them from the melt (NEP89, under 1 GPa, at about 200 and 800 K/ps). The learned PET-MAD-S 1.6 annealed each briefly and kept whichever of 510 or more local disturbances, swaps of unlike atoms among them, lowered it, and r²SCAN relaxed it to about zero stress. Such a glass can still settle further, and a deposited film can be more porous, less pure or crystalline.", "atoms_in_a_cell": {"C": 36, "W": 72}, "in_r²SCAN_without_spin": {"density_g_cm3": 16.52, "one_cell's_rough_bulk_modulus_GPa": 310, "states_at_the_Fermi_level_per_eV_and_atom": 0.44, "mean_Bader_charges_e": {"C": -1.6, "W": 0.8}}}, "over_the_voids": {"solution_energy_eV": {"count": 6, "mean": {"r²SCAN": -0.78, "PBEsol": -0.9, "RPBE": -0.65}, "r²SCAN's_range": [-1.87, 0.33], "r²SCAN's_standard_error": 0.36, "methods'_agreement_beyond_0.05_eV": {"on_each_member's_sign": {"agree": 5, "disagree": 1}, "on_each_pair's_order": {"agree": 15, "disagree": 0}}}, "barrier_eV": {"count": 6, "mean": {"r²SCAN": 2.91, "PBEsol": 2.94, "RPBE": 2.71}, "r²SCAN's_range": [0.9, 4.81], "r²SCAN's_standard_error": 0.62, "methods'_agreement_beyond_0.05_eV": {"on_each_member's_sign": {"agree": 6, "disagree": 0}, "on_each_pair's_order": {"agree": 15, "disagree": 0}}}, "top_over_the_element_eV": {"count": 6, "mean": {"r²SCAN": 2.13, "PBEsol": 2.04, "RPBE": 2.06}, "r²SCAN's_range": [0.39, 4.78], "r²SCAN's_standard_error": 0.75, "methods'_agreement_beyond_0.05_eV": {"on_each_member's_sign": {"agree": 6, "disagree": 0}, "on_each_pair's_order": {"agree": 15, "disagree": 0}}}}, "voids": [{"cell": 1, "doubts": ["Some of these results are doubtful; see the notes after them."], "solution_energy_eV": {"r²SCAN": 0.13, "PBEsol": -0.11, "RPBE": 0.2}, "barrier_eV": {"r²SCAN": 0.9, "PBEsol": 1.07, "RPBE": 0.94}, "top_over_the_element_eV": {"r²SCAN": 1.03, "PBEsol": 0.96, "RPBE": 1.14}, "end_over_start_eV": {"r²SCAN": -0.18, "PBEsol": -0.05, "RPBE": -0.15}, "log10_of_the_hop's_rate_per_s": {"100 °C": {"r²SCAN": 0.7, "PBEsol": -1.5, "RPBE": 0.2, "spread": 2.2}, "400 °C": {"r²SCAN": 6.4, "PBEsol": 5.2, "RPBE": 6.1, "spread": 1.2}}, "host_settled_by_eV": {"r²SCAN": 0.63}, "in_r²SCAN": {"start's_distance_from_the_void_Å": 0.4, "at_the_start": {"neighbours": {"C": {"count": 3, "shortest_Å": 2.14, "mean_Å": 2.18}, "W": {"count": 10, "shortest_Å": 2.44, "mean_Å": 2.79}}, "charge_e": 1.25, "volume_Å³": 8.5, "moment_μB": 0.0, "atoms_near": "C 1.80 -1.17 0.07; C 0.69 2.05 0.26; C -2.08 0.06 -0.73; W -0.57 -0.08 -2.38; W 2.28 0.66 0.98; W -1.62 1.99 0.23; W 0.75 -1.73 1.81; W -2.06 -1.84 0.12; W -1.75 -0.35 2.30; W 1.13 2.04 -1.76; W 0.76 -2.68 -1.00; W 0.28 2.02 2.29; W 2.42 -0.61 -1.85; C 1.39 0.17 2.79; C -1.82 1.76 2.29; C -1.16 -2.53 2.12"}, "host_atoms_displaced_over_1_Å_at_the_start": {"C": 1}, "rise_in_the_cell's_pressure_on_insertion_GPa": 2.44, "estimated_change_at_a_relaxed_volume_eV": {"solution_energy": -0.08, "barrier": -0.02}, "at_the_top": {"neighbours": {"C": {"count": 4, "shortest_Å": 2.15, "mean_Å": 2.39}, "W": {"count": 10, "shortest_Å": 2.48, "mean_Å": 2.94}}, "charge_e": 1.31, "volume_Å³": 9.2, "moment_μB": 0.0, "atoms_near": "C 2.02 -0.66 0.27; C -1.82 0.76 -0.87; C 0.83 2.29 0.37; W -0.14 0.67 -2.38; W 1.14 -1.11 2.14; W -1.31 2.36 0.37; W -2.49 -1.14 -0.45; W -1.62 0.03 2.26; C -0.75 -2.66 -0.47; W 1.37 -2.41 -0.64; W 2.52 1.19 1.04; C -0.77 -1.96 2.38; W 2.73 -0.11 -1.64; W 1.50 2.56 -1.55; C 1.74 0.73 2.94; C -1.42 2.20 2.41; W 0.64 2.57 2.43"}, "moving_most_across_the_top": "the guest", "at_the_end": {"neighbours": {"C": {"count": 4, "shortest_Å": 2.1, "mean_Å": 2.18}, "W": {"count": 13, "shortest_Å": 2.62, "mean_Å": 3.14}}, "charge_e": 1.52, "volume_Å³": 9.2, "moment_μB": 0.0}, "jump_Å": 2.63, "neighbours_left_behind": 6, "other_atoms_that_moved_over_1_Å": ["W 3.0"], "band": [[0.0, 0.0], [0.2, 0.61], [0.7, 0.86], [1.2, 0.53], [1.4, 0.36], [1.7, 0.38], [2.1, 0.68], [2.5, 0.54], [2.6, 0.24], [2.6, 0.03], [2.6, -0.08]], "other_bands'_tops_eV": ["2.32", "2.73 (unfinished)", "3.43 (unfinished)", "3.43 (unfinished)"], "moved_with_spin": false, "rise_in_the_cell's_pressure_from_start_to_top_GPa": 0.23}, "notes_on_the_results": {"doubts": ["The host settled by 0.6 eV around this guest, so its cell is no longer quite the one that other guests met."]}}, {"cell": 1, "took_the_site_of_a_host_atom": "W", "solution_energy_eV": {"r²SCAN": -0.77, "PBEsol": -0.78, "RPBE": -0.67}, "barrier_eV": {"r²SCAN": 4.81, "PBEsol": 4.82, "RPBE": 4.41}, "top_over_the_element_eV": {"r²SCAN": 4.04, "PBEsol": 4.04, "RPBE": 3.74}, "end_over_start_eV": {"r²SCAN": 3.72, "PBEsol": 3.48, "RPBE": 3.39}, "log10_of_the_hop's_rate_per_s": {"100 °C": {"r²SCAN": -52.1, "PBEsol": -52.2, "RPBE": -46.6, "spread": 5.6}, "400 °C": {"r²SCAN": -22.9, "PBEsol": -22.9, "RPBE": -19.8, "spread": 3.1}}, "host_settled_in_another_run_by_eV": {"r²SCAN": 0.73}, "in_r²SCAN": {"start's_distance_from_the_void_Å": 2.8, "at_the_start": {"neighbours": {"C": {"count": 4, "shortest_Å": 2.11, "mean_Å": 2.2}, "W": {"count": 12, "shortest_Å": 2.8, "mean_Å": 3.08}}, "charge_e": 1.56, "volume_Å³": 9.1, "moment_μB": 0.0, "atoms_near": "C 1.82 1.08 -0.07; C -1.79 0.37 1.26; C 1.13 -1.83 -0.59; C -1.52 -1.02 -1.29; W -1.89 2.06 0.13; W -0.97 -2.64 -0.18; W 2.39 -0.26 -1.51; W 1.26 -2.00 1.58; W 0.91 2.65 0.95; W 0.14 -1.92 -2.48; W -0.60 1.21 2.84; W -1.65 -1.44 2.27; W -1.77 0.55 -2.59; W 2.52 0.54 1.96; W -3.26 -0.62 0.03; W -0.29 2.67 -2.33; C -0.43 3.53 -0.48"}, "host_atoms_displaced_over_1_Å_at_the_start": {"C": 1, "W": 1}, "rise_in_the_cell's_pressure_on_insertion_GPa": 3.39, "estimated_change_at_a_relaxed_volume_eV": {"solution_energy": -0.17, "barrier": -0.25}, "at_the_top": {"neighbours": {"C": {"count": 2, "shortest_Å": 1.96, "mean_Å": 2.13}, "W": {"count": 10, "shortest_Å": 2.51, "mean_Å": 2.95}}, "charge_e": 1.31, "volume_Å³": 9.5, "moment_μB": 0.0, "atoms_near": "C -0.42 -0.86 -1.71; C -0.34 -0.09 2.28; W 0.22 -2.08 1.38; W 1.72 1.93 -0.20; W -0.60 1.97 1.62; W -0.12 1.86 -2.07; W 1.38 -2.17 -1.12; W -2.31 -0.84 1.53; W -1.77 -2.38 -0.78; C 2.26 -1.94 0.83; W 2.33 0.34 -2.42; W -2.31 -0.33 -2.47; C 2.95 1.08 1.34; C -2.22 1.61 -2.06; W 3.45 -0.32 -0.06"}, "moving_most_across_the_top": "the guest", "at_the_end": {"neighbours": {"C": {"count": 3, "shortest_Å": 2.03, "mean_Å": 2.2}, "W": {"count": 11, "shortest_Å": 2.6, "mean_Å": 3.07}}, "charge_e": 1.42, "volume_Å³": 9.4, "moment_μB": 0.0}, "jump_Å": 2.89, "neighbours_left_behind": 9, "other_atoms_that_moved_over_1_Å": ["W 2.5", "C 1.7", "W 1.5", "C 1.0"], "band": [[0.0, 0.0], [0.1, 0.57], [0.0, 0.0], [0.2, 0.64], [0.3, 1.31], [0.1, 1.92], [0.3, 3.34], [1.0, 4.29], [1.8, 4.69], [2.4, 4.16], [2.9, 3.56]], "other_bands'_tops_eV": ["5.45", "6.79 (unfinished)", "7.91 (unfinished)"], "moved_with_spin": false, "rise_in_the_cell's_pressure_from_start_to_top_GPa": 1.97}}, {"cell": 2, "took_the_site_of_a_host_atom": "W", "solution_energy_eV": {"r²SCAN": -1.87, "PBEsol": -1.9, "RPBE": -1.64}, "barrier_eV": {"r²SCAN": 2.26, "PBEsol": 2.24, "RPBE": 2.0}, "top_over_the_element_eV": {"r²SCAN": 0.39, "PBEsol": 0.34, "RPBE": 0.36}, "end_over_start_eV": {"r²SCAN": 1.69, "PBEsol": 2.07, "RPBE": 1.49}, "log10_of_the_hop's_rate_per_s": {"100 °C": {"r²SCAN": -17.6, "PBEsol": -17.4, "RPBE": -14.1, "spread": 3.5}, "400 °C": {"r²SCAN": -3.7, "PBEsol": -3.6, "RPBE": -1.8, "spread": 1.9}}, "in_r²SCAN": {"start's_distance_from_the_void_Å": 2.9, "at_the_start": {"neighbours": {"C": {"count": 5, "shortest_Å": 2.12, "mean_Å": 2.3}, "W": {"count": 11, "shortest_Å": 2.74, "mean_Å": 3.1}}, "charge_e": 1.57, "volume_Å³": 9.0, "moment_μB": 0.0, "atoms_near": "C 1.23 1.66 -0.48; C -2.15 0.68 -0.09; C -0.32 -0.51 -2.28; C 1.81 -1.25 -0.88; C 0.08 0.00 2.40; W -1.64 0.96 1.97; W -1.03 -2.36 -1.05; W 1.83 0.46 -2.04; W 2.94 -0.20 0.52; W -0.61 -2.09 2.10; W 1.25 -2.82 0.26; W -1.69 2.63 -0.63; W -2.93 -1.16 0.60; W 0.57 3.17 0.78; W -2.65 -0.23 -2.01"}, "host_atoms_displaced_over_1_Å_at_the_start": {"C": 1, "W": 1}, "rise_in_the_cell's_pressure_on_insertion_GPa": 2.51, "estimated_change_at_a_relaxed_volume_eV": {"solution_energy": -0.08, "barrier": -0.15}, "at_the_top": {"neighbours": {"C": {"count": 4, "shortest_Å": 2.12, "mean_Å": 2.17}, "W": {"count": 11, "shortest_Å": 2.64, "mean_Å": 3.04}}, "charge_e": 1.56, "volume_Å³": 8.9, "moment_μB": 0.0, "atoms_near": "C 1.99 0.62 0.41; C 0.51 -1.46 -1.49; C -0.24 1.51 -1.52; C -1.70 0.18 1.45; W -1.20 2.18 0.88; W -1.98 -1.46 -1.41; W 2.65 -0.66 -1.05; W 0.00 -2.97 -0.04; W 0.48 0.02 -2.94; W 1.72 2.16 -1.26; W -0.44 -0.05 3.01; W 1.46 2.11 1.75; W -1.89 -1.99 1.49; W -3.38 0.36 0.34; W -2.15 1.18 -2.37; C -2.70 2.04 -0.56; C 2.59 -2.44 0.02"}, "moving_most_across_the_top": "W, 5.3 Å from the guest", "at_the_end": {"neighbours": {"C": {"count": 4, "shortest_Å": 2.13, "mean_Å": 2.15}, "W": {"count": 11, "shortest_Å": 2.8, "mean_Å": 3.04}}, "charge_e": 1.59, "volume_Å³": 9.0, "moment_μB": 0.0}, "jump_Å": 2.03, "neighbours_left_behind": 6, "other_atoms_that_moved_over_1_Å": ["W 1.4", "W 1.2", "C 1.0", "C 1.0"], "band": [[0.0, 0.0], [0.1, 0.32], [0.7, 1.28], [1.2, 2.08], [1.5, 2.11], [1.7, 2.46], [1.9, 2.23], [2.0, 2.32], [2.1, 1.99], [2.1, 1.86], [2.0, 1.78]], "other_bands'_tops_eV": ["3.60", "2.20 (to no well)", "4.15 (unfinished)", "4.48 (unfinished)", "6.75 (unfinished)", "9.15 (unfinished)"], "moved_with_spin": false, "rise_in_the_cell's_pressure_from_start_to_top_GPa": 1.62}}, {"cell": 2, "solution_energy_eV": {"r²SCAN": -1.03, "PBEsol": -1.23, "RPBE": -0.88}, "barrier_eV": {"r²SCAN": 1.86, "PBEsol": 2.05, "RPBE": 1.73}, "top_over_the_element_eV": {"r²SCAN": 0.82, "PBEsol": 0.81, "RPBE": 0.85}, "end_over_start_eV": {"r²SCAN": 0.57, "PBEsol": 0.73, "RPBE": 0.59}, "log10_of_the_hop's_rate_per_s": {"100 °C": {"r²SCAN": -12.2, "PBEsol": -14.8, "RPBE": -10.5, "spread": 4.3}, "400 °C": {"r²SCAN": -0.8, "PBEsol": -2.2, "RPBE": 0.2, "spread": 2.4}}, "in_r²SCAN": {"start's_distance_from_the_void_Å": 0.6, "at_the_start": {"neighbours": {"C": {"count": 3, "shortest_Å": 2.1, "mean_Å": 2.22}, "W": {"count": 11, "shortest_Å": 2.59, "mean_Å": 2.91}}, "charge_e": 1.32, "volume_Å³": 8.7, "moment_μB": 0.0, "atoms_near": "C 0.02 -1.30 1.65; C -1.78 -0.18 -1.33; C 0.64 1.88 -1.21; W -1.96 -1.59 0.59; W 2.19 -0.51 1.39; W 0.93 2.26 1.07; W -0.36 -2.03 -1.71; W -1.94 1.18 1.69; W -0.33 0.58 -2.75; C 2.66 1.05 0.19; W 2.22 0.22 -1.81; W -1.71 2.13 -0.94; W 0.34 0.31 3.19; W 0.70 -3.12 0.79; C -1.18 3.02 0.98; W 2.55 -2.24 -0.91"}, "host_atoms_displaced_over_1_Å_at_the_start": {"C": 1}, "rise_in_the_cell's_pressure_on_insertion_GPa": 2.2, "estimated_change_at_a_relaxed_volume_eV": {"solution_energy": -0.06, "barrier": -0.13}, "at_the_top": {"neighbours": {"C": {"count": 4, "shortest_Å": 2.07, "mean_Å": 2.21}, "W": {"count": 9, "shortest_Å": 2.71, "mean_Å": 2.98}}, "charge_e": 1.49, "volume_Å³": 9.2, "moment_μB": 0.0, "atoms_near": "C 0.15 0.46 -2.01; C 2.14 -0.57 -0.30; C -0.76 -1.92 0.92; C -1.71 1.45 0.30; W -2.40 -0.40 1.20; W 1.37 -2.25 0.68; W 1.58 1.77 1.54; W 2.17 1.28 -1.34; W -2.28 0.66 -1.59; W -0.16 -1.12 2.84; C 1.35 2.78 -0.23; W -1.09 1.84 2.25; W 1.70 -1.34 -2.34; C 0.60 0.88 3.16; C -2.32 -1.67 -1.94; W -0.85 -0.90 -3.25"}, "moving_most_across_the_top": "W, 2.8 Å from the guest", "at_the_end": {"neighbours": {"C": {"count": 5, "shortest_Å": 2.2, "mean_Å": 2.31}, "W": {"count": 10, "shortest_Å": 2.7, "mean_Å": 3.05}}, "charge_e": 1.56, "volume_Å³": 9.2, "moment_μB": 0.0}, "jump_Å": 2.51, "neighbours_left_behind": 7, "other_atoms_that_moved_over_1_Å": ["W 2.8"], "band": [[0.0, 0.0], [0.2, 0.3], [0.6, 0.12], [0.9, 0.88], [1.4, 1.38], [1.7, 1.89], [2.1, 1.43], [2.4, 1.23], [2.5, 0.72]], "other_bands'_tops_eV": ["2.53 (unfinished)", "2.73 (unfinished)", "3.71 (unfinished)", "4.39 (unfinished)"], "moved_with_spin": false, "rise_in_the_cell's_pressure_from_start_to_top_GPa": 1.61}}, {"cell": 3, "doubts": ["Some of these results are doubtful; see the notes after them."], "solution_energy_eV": {"r²SCAN": -1.47, "PBEsol": -1.57, "RPBE": -1.29}, "barrier_eV": {"r²SCAN": 3.17, "PBEsol": 3.14, "RPBE": 2.98}, "top_over_the_element_eV": {"r²SCAN": 1.7, "PBEsol": 1.58, "RPBE": 1.69}, "end_over_start_eV": {"r²SCAN": 3.22, "PBEsol": 3.19, "RPBE": 3.03}, "log10_of_the_hop's_rate_per_s": {"100 °C": {"r²SCAN": -29.9, "PBEsol": -29.5, "RPBE": -27.4, "spread": 2.5}, "400 °C": {"r²SCAN": -10.6, "PBEsol": -10.4, "RPBE": -9.2, "spread": 1.4}}, "in_r²SCAN": {"start's_distance_from_the_void_Å": 0.4, "at_the_start": {"neighbours": {"C": {"count": 4, "shortest_Å": 2.03, "mean_Å": 2.2}, "W": {"count": 10, "shortest_Å": 2.63, "mean_Å": 2.89}}, "charge_e": 1.42, "volume_Å³": 8.4, "moment_μB": 0.0, "atoms_near": "C 0.76 0.24 -1.87; C 1.10 0.47 1.66; C -1.59 1.61 0.17; C -1.54 -1.36 -1.33; W -1.50 0.78 -2.01; W -2.17 0.20 1.59; W 0.42 -1.98 -1.81; W -0.02 2.29 1.51; W 2.38 -1.17 0.88; W 0.06 -1.36 2.47; W 1.10 2.27 -1.52; W -1.52 -2.52 0.44; W 2.83 -0.26 -1.58; W 2.65 1.77 0.83"}, "host_atoms_displaced_over_1_Å_at_the_start": {}, "rise_in_the_cell's_pressure_on_insertion_GPa": 2.51, "estimated_change_at_a_relaxed_volume_eV": {"solution_energy": -0.09, "barrier": -0.08}, "at_the_top": {"neighbours": {"C": {"count": 3, "shortest_Å": 1.99, "mean_Å": 2.12}, "W": {"count": 12, "shortest_Å": 2.49, "mean_Å": 3.1}}, "charge_e": 1.42, "volume_Å³": 9.0, "moment_μB": 0.0, "atoms_near": "C -0.78 -0.96 -1.55; C -0.38 -0.77 2.01; C 2.02 0.23 -0.81; W 1.31 0.64 2.02; W 1.45 -1.70 -1.40; W -0.98 1.19 -2.16; W -1.60 0.95 2.16; W 0.83 -2.40 1.33; C -3.02 0.33 0.70; W -0.28 3.07 0.95; W 2.29 2.26 -0.36; W 1.43 0.95 -2.78; W -3.05 -0.59 -1.28; C -1.16 3.08 -1.03; W -1.20 -3.02 -1.22; W 3.31 -0.91 0.58"}, "moving_most_across_the_top": "C, 3.1 Å from the guest", "at_the_end": {"neighbours": {"C": {"count": 3, "shortest_Å": 2.0, "mean_Å": 2.1}, "W": {"count": 11, "shortest_Å": 2.44, "mean_Å": 3.03}}, "charge_e": 1.36, "volume_Å³": 8.8, "moment_μB": 0.0}, "jump_Å": 2.18, "neighbours_left_behind": 5, "other_atoms_that_moved_over_1_Å": [], "band": [[0.0, 0.0], [0.1, 0.26], [0.1, 0.41], [0.1, 0.37], [0.2, 0.59], [0.6, 1.5], [1.2, 2.42], [1.8, 2.78], [2.1, 2.94], [2.2, 2.82]], "other_bands'_tops_eV": ["2.98", "3.20", "3.97 (unfinished)", "5.21 (unfinished)", "3.16 (unfinished)"], "moved_with_spin": false, "rise_in_the_cell's_pressure_from_start_to_top_GPa": 0.99}, "notes_on_the_results": {"doubts": ["The end lies under 0.05 eV below the top, on the band or in the single points, so the guest may fall straight back."]}}, {"cell": 3, "took_the_site_of_a_host_atom": "W", "solution_energy_eV": {"r²SCAN": 0.33, "PBEsol": 0.18, "RPBE": 0.38}, "barrier_eV": {"r²SCAN": 4.44, "PBEsol": 4.34, "RPBE": 4.2}, "top_over_the_element_eV": {"r²SCAN": 4.78, "PBEsol": 4.51, "RPBE": 4.58}, "end_over_start_eV": {"r²SCAN": 2.62, "PBEsol": 2.88, "RPBE": 2.45}, "log10_of_the_hop's_rate_per_s": {"100 °C": {"r²SCAN": -47.1, "PBEsol": -45.7, "RPBE": -43.8, "spread": 3.3}, "400 °C": {"r²SCAN": -20.1, "PBEsol": -19.3, "RPBE": -18.3, "spread": 1.8}}, "in_r²SCAN": {"start's_distance_from_the_void_Å": 2.2, "at_the_start": {"neighbours": {"C": {"count": 2, "shortest_Å": 2.09, "mean_Å": 2.16}, "W": {"count": 12, "shortest_Å": 2.56, "mean_Å": 2.96}}, "charge_e": 1.32, "volume_Å³": 9.2, "moment_μB": 0.0, "atoms_near": "C 0.54 -0.15 -2.02; C 0.81 -0.68 1.97; W -0.74 2.42 0.40; W 0.61 -2.16 -1.44; W -2.22 0.32 1.54; W -2.02 -2.03 -0.04; W 2.61 -0.85 0.86; W -1.47 -0.42 -2.44; W 1.38 1.32 2.22; W 0.15 -2.59 1.55; W 2.59 0.05 -1.69; W 2.10 2.27 -0.15; W 0.56 1.83 -2.54; C -1.81 -1.70 2.16; C 2.69 -1.88 -0.93"}, "host_atoms_displaced_over_1_Å_at_the_start": {"C": 5, "W": 3}, "rise_in_the_cell's_pressure_on_insertion_GPa": 2.4, "estimated_change_at_a_relaxed_volume_eV": {"solution_energy": -0.08, "barrier": -0.08}, "at_the_top": {"neighbours": {"C": {"count": 2, "shortest_Å": 1.96, "mean_Å": 2.07}, "W": {"count": 12, "shortest_Å": 2.3, "mean_Å": 3.02}}, "charge_e": 1.33, "volume_Å³": 9.0, "moment_μB": 0.0, "atoms_near": "C 1.68 -0.48 0.90; C -0.92 -1.88 0.63; W -1.80 1.26 -0.69; W 1.01 -2.39 0.10; W -1.35 -1.75 -1.51; W 0.37 2.42 -1.37; W 0.68 -0.13 2.82; W 2.30 1.60 0.78; C 1.41 0.75 -2.56; W -0.61 2.68 1.56; W -2.91 -1.35 0.65; W 3.20 -0.53 -0.60; W -0.52 0.14 -3.32; W 1.35 -1.59 -2.67; C 1.19 2.09 2.50; W -2.14 0.90 2.71"}, "moving_most_across_the_top": "the guest", "at_the_end": {"neighbours": {"C": {"count": 3, "shortest_Å": 2.0, "mean_Å": 2.19}, "W": {"count": 10, "shortest_Å": 2.51, "mean_Å": 3.01}}, "charge_e": 1.33, "volume_Å³": 9.4, "moment_μB": 0.0}, "jump_Å": 3.02, "neighbours_left_behind": 9, "other_atoms_that_moved_over_1_Å": ["W 1.7"], "band": [[0.0, 0.0], [0.4, 0.67], [0.8, 1.45], [0.9, 3.07], [1.7, 4.23], [2.7, 3.56], [2.7, 3.48], [2.6, 3.22], [2.7, 3.15], [2.9, 2.65], [3.0, 2.43]], "other_bands'_tops_eV": ["4.70", "4.56 (unfinished)", "4.57 (unfinished)", "5.52 (unfinished)"], "proposed_paths_that_gave_no_band": 1, "moved_with_spin": false, "rise_in_the_cell's_pressure_from_start_to_top_GPa": 1.04}}], "run_times": ["a search for paths on the learned potential PET-MAD-S 1.6 (109 atoms): 4,031 s on 16 vCPUs (AMD EPYC).", "r²SCAN relaxations and elastic bands in our DFT code, for a guest in a void, 6 runs (109 atoms): 1,024 to 2,246 s each on 16 vCPUs (Intel Xeon, Intel Xeon 6975P-C).", "searches for saddles and their ends with a learned potential, and not DFT, 7 runs (109 atoms): 31 to 126 s each on one shared H100.", "r²SCAN relaxations and elastic bands in our DFT code, for a guest in a void, 11 runs (109 atoms): 30 to 108 s each on one H100.", "a search for paths on the learned potential PET-MAD-S 1.6, 2 runs (109 atoms): 1,795 to 1,846 s each on 4 vCPUs (AMD EPYC).", "searches for lower electronic states, and single points in r²SCAN, PBEsol and RPBE, in our DFT code, 7 runs (108 to 109 atoms): 30 to 103 s each on one H100.", "r²SCAN relaxation of an element's crystal in our DFT code (2 atoms): 12 s on 8 vCPUs (AMD EPYC).", "PBEsol relaxation of an element's crystal in our DFT code (2 atoms): 8 s on 8 vCPUs (AMD EPYC).", "RPBE relaxation of an element's crystal in our DFT code (2 atoms): 8 s on 8 vCPUs (AMD EPYC).", "searches for lower electronic states, and single points in r²SCAN, PBEsol and RPBE, in our DFT code, 3 runs (108 atoms): 27 to 38 s each on one H200."]}